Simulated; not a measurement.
{"series": "The ions of RuOₙCl, in the gas", "what_changes": "the number of O ligands, n", "about": "These values are gathered from the members' own records, and the series may have further members that aren't given here. A pair of members is compared in the methods that have both. The methods disagree on it if two put it in opposite orders, each by more than any stated margin, and it's otherwise too close to tell if one is within that margin. Signs are counted likewise. A percentage is null where the mean size is within the margin. Agreement between methods doesn't show that they're right.", "quantities": [{"quantity": "the vertical ionisation energy, in eV", "methods_and_checks": ["Single points in PySCF, in a triple-zeta basis with diffuse functions (quadruple zeta for CCSD(T)), on ωB97X-D3(BJ) structures, with a shared spin–orbit shift and, unless the value is vertical, zero-point energy. A member may never have been made. The check that follows covers only the members that are marked as within it. On 24 measured vertical ionisation energies of transition metals' compounds (d⁰ and d¹⁰ halides and oxides, metallocenes and two carbonyls), ωB97M-V is off by a mean of 0.22 eV (2.3%), which passes the limit of 5% that was set beforehand, as do its trends."], "members": [{"member": "RuCl", "note": "The spin–orbit shift, which is only rough for a transition metal's ions, is 0.16 eV for this value.", "ωB97M-V": 8.41, "PBE0-D3(BJ)": 8.27, "r²SCAN-D4": 8.16, "B2GP-PLYP-D3(BJ)": 8.29, "CCSD(T)": 8.22}, {"member": "RuOCl", "note": "The methods disagree on the spin of RuOCl: the doublet is lower in ωB97M-V, by up to 0.06 eV. The relaxed RuOCl is taken as the quartet in every method. The run of RuOCl⁺ at the neutral's structure with spin–orbit coupling didn't converge in its own spin, so its values lack that shift.", "ωB97M-V": 9.65, "PBE0-D3(BJ)": 9.64, "r²SCAN-D4": 9.52, "B2GP-PLYP-D3(BJ)": 9.33, "CCSD(T)": 9.5}], "agreement": {"margin": 0.05, "all methods": {"on_each_member's_sign": {"agree": 2, "disagree": 0}, "on_each_pair's_order": {"agree": 1, "disagree": 0}}, "PBE0-D3(BJ) against ωB97M-V": {"on_each_member's_sign": {"agree": 2, "disagree": 0}, "on_each_pair's_order": {"agree": 1, "disagree": 0}, "mean_difference": -0.075, "mean_absolute_difference_as_percent_of_the_mean_size": 0.8, "mean_absolute_difference_in_changes_between_members_as_percent_of_their_mean_size": 10.5}, "r²SCAN-D4 against ωB97M-V": {"on_each_member's_sign": {"agree": 2, "disagree": 0}, "on_each_pair's_order": {"agree": 1, "disagree": 0}, "mean_difference": -0.19, "mean_absolute_difference_as_percent_of_the_mean_size": 2.1, "mean_absolute_difference_in_changes_between_members_as_percent_of_their_mean_size": 9.7}, "B2GP-PLYP-D3(BJ) against ωB97M-V": {"on_each_member's_sign": {"agree": 2, "disagree": 0}, "on_each_pair's_order": {"agree": 1, "disagree": 0}, "mean_difference": -0.22, "mean_absolute_difference_as_percent_of_the_mean_size": 2.4, "mean_absolute_difference_in_changes_between_members_as_percent_of_their_mean_size": 16.1}, "CCSD(T) against ωB97M-V": {"on_each_member's_sign": {"agree": 2, "disagree": 0}, "on_each_pair's_order": {"agree": 1, "disagree": 0}, "mean_difference": -0.17, "mean_absolute_difference_as_percent_of_the_mean_size": 1.9, "mean_absolute_difference_in_changes_between_members_as_percent_of_their_mean_size": 3.2}}}, {"quantity": "the adiabatic ionisation energy, in eV", "methods_and_checks": ["Single points in PySCF, in a triple-zeta basis with diffuse functions (quadruple zeta for CCSD(T)), on ωB97X-D3(BJ) structures, with a shared spin–orbit shift and, unless the value is vertical, zero-point energy. A member may never have been made. Each ion has the lowest form that any start reached. Other isomers weren't searched for, and may lie lower. The check that follows covers only the members that are marked as within it. On 23 measured adiabatic ionisation energies of transition metals' compounds (small oxides, carbonyls, Cp compounds and three monofluorides), ωB97M-V is off by a mean of 0.22 eV (2.9%), which passes the limit of 5% that was set beforehand, as do its trends."], "members": [{"member": "RuCl", "note": "The spin–orbit shift, which is only rough for a transition metal's ions, is 0.16 eV for this value.", "ωB97M-V": 8.3, "PBE0-D3(BJ)": 8.15, "r²SCAN-D4": 8.05, "B2GP-PLYP-D3(BJ)": 8.18, "CCSD(T)": 8.12}, {"member": "RuOCl", "note": "The methods disagree on the spin of RuOCl: the doublet is lower in ωB97M-V, by up to 0.06 eV. The relaxed RuOCl is taken as the quartet in every method.", "ωB97M-V": 9.03, "PBE0-D3(BJ)": 9.22, "r²SCAN-D4": 9.34, "B2GP-PLYP-D3(BJ)": 8.8, "CCSD(T)": 8.93}], "agreement": {"margin": 0.05, "all methods": {"on_each_member's_sign": {"agree": 2, "disagree": 0}, "on_each_pair's_order": {"agree": 1, "disagree": 0}}, "PBE0-D3(BJ) against ωB97M-V": {"on_each_member's_sign": {"agree": 2, "disagree": 0}, "on_each_pair's_order": {"agree": 1, "disagree": 0}, "mean_difference": 0.02, "mean_absolute_difference_as_percent_of_the_mean_size": 2.0, "mean_absolute_difference_in_changes_between_members_as_percent_of_their_mean_size": 46.6}, "r²SCAN-D4 against ωB97M-V": {"on_each_member's_sign": {"agree": 2, "disagree": 0}, "on_each_pair's_order": {"agree": 1, "disagree": 0}, "mean_difference": 0.03, "mean_absolute_difference_as_percent_of_the_mean_size": 3.2, "mean_absolute_difference_in_changes_between_members_as_percent_of_their_mean_size": 76.7}, "B2GP-PLYP-D3(BJ) against ωB97M-V": {"on_each_member's_sign": {"agree": 2, "disagree": 0}, "on_each_pair's_order": {"agree": 1, "disagree": 0}, "mean_difference": -0.175, "mean_absolute_difference_as_percent_of_the_mean_size": 2.0, "mean_absolute_difference_in_changes_between_members_as_percent_of_their_mean_size": 15.1}, "CCSD(T) against ωB97M-V": {"on_each_member's_sign": {"agree": 2, "disagree": 0}, "on_each_pair's_order": {"agree": 1, "disagree": 0}, "mean_difference": -0.14, "mean_absolute_difference_as_percent_of_the_mean_size": 1.6, "mean_absolute_difference_in_changes_between_members_as_percent_of_their_mean_size": 11.0}}}, {"quantity": "the adiabatic electron affinity, in eV", "methods_and_checks": ["Single points in PySCF, in a triple-zeta basis with diffuse functions (quadruple zeta for CCSD(T)), on ωB97X-D3(BJ) structures, with a shared spin–orbit shift and, unless the value is vertical, zero-point energy. A member may never have been made. Each ion has the lowest form that any start reached. Other isomers weren't searched for, and may lie lower. The check that follows covers only the members that are marked as within it. On 36 measured adiabatic electron affinities of transition metals' compounds (mostly oxides and carbonyls, with only two halides), ωB97M-V is off by a mean of 0.20 eV (9.8%), which passes the limit of 12% that was set beforehand, as do its trends."], "members": [{"member": "RuCl", "note": "The spin–orbit shift, which is only rough for a transition metal's ions, is 0.15 eV for this value.", "ωB97M-V": 1.24, "PBE0-D3(BJ)": 1.33, "r²SCAN-D4": 1.51, "B2GP-PLYP-D3(BJ)": 1.4, "CCSD(T)": 1.57}, {"member": "RuOCl", "note": "The methods disagree on the spin of RuOCl: the doublet is lower in ωB97M-V, by up to 0.06 eV. The relaxed RuOCl is taken as the quartet in every method.", "ωB97M-V": 2.51, "PBE0-D3(BJ)": 2.44, "r²SCAN-D4": 2.34, "B2GP-PLYP-D3(BJ)": 2.37, "CCSD(T)": 2.49}], "agreement": {"margin": 0.05, "all methods": {"on_each_member's_sign": {"agree": 2, "disagree": 0}, "on_each_pair's_order": {"agree": 1, "disagree": 0}}, "PBE0-D3(BJ) against ωB97M-V": {"on_each_member's_sign": {"agree": 2, "disagree": 0}, "on_each_pair's_order": {"agree": 1, "disagree": 0}, "mean_difference": 0.01, "mean_absolute_difference_as_percent_of_the_mean_size": 4.3, "mean_absolute_difference_in_changes_between_members_as_percent_of_their_mean_size": 12.6}, "r²SCAN-D4 against ωB97M-V": {"on_each_member's_sign": {"agree": 2, "disagree": 0}, "on_each_pair's_order": {"agree": 1, "disagree": 0}, "mean_difference": 0.05, "mean_absolute_difference_as_percent_of_the_mean_size": 11.7, "mean_absolute_difference_in_changes_between_members_as_percent_of_their_mean_size": 34.6}, "B2GP-PLYP-D3(BJ) against ωB97M-V": {"on_each_member's_sign": {"agree": 2, "disagree": 0}, "on_each_pair's_order": {"agree": 1, "disagree": 0}, "mean_difference": 0.01, "mean_absolute_difference_as_percent_of_the_mean_size": 8.0, "mean_absolute_difference_in_changes_between_members_as_percent_of_their_mean_size": 23.6}, "CCSD(T) against ωB97M-V": {"on_each_member's_sign": {"agree": 2, "disagree": 0}, "on_each_pair's_order": {"agree": 1, "disagree": 0}, "mean_difference": 0.155, "mean_absolute_difference_as_percent_of_the_mean_size": 9.3, "mean_absolute_difference_in_changes_between_members_as_percent_of_their_mean_size": 27.6}}}, {"quantity": "the peak of the total cross section for ionisation by electrons, in Å²", "methods_and_checks": ["The binary-encounter-Bethe (BEB) model, on PySCF's Hartree–Fock orbitals with its threshold moved to DFT's ionisation energy, or on G₀W₀'s levels from ωB97X-D3(BJ). Both have core potentials beyond Ne. On 1 measured peak cross section of a transition metal's compound, BEB on Hartree–Fock's levels is off by 0.30 Å² (2.0%), but that is too few to judge."], "members": [{"member": "RuCl", "BEB on Hartree–Fock's levels": 9.7, "BEB on G₀W₀'s levels": 11.1}, {"member": "RuOCl", "note": "The methods disagree on the spin of RuOCl: the doublet is lower in ωB97M-V, by up to 0.06 eV. The relaxed RuOCl is taken as the quartet in every method.", "BEB on Hartree–Fock's levels": 8.87, "BEB on G₀W₀'s levels": 10.6}], "agreement": {"BEB on G₀W₀'s levels against BEB on Hartree–Fock's levels": {"on_each_member's_sign": {"agree": 2, "disagree": 0}, "on_each_pair's_order": {"agree": 1, "disagree": 0}, "mean_difference": 1.57, "mean_absolute_difference_as_percent_of_the_mean_size": 16.9, "mean_absolute_difference_in_changes_between_members_as_percent_of_their_mean_size": 39.8}}}, {"quantity": "the mean static electronic polarisability, in Å³", "methods_and_checks": ["ωB97M-V without its VV10 term, in PySCF, with all electrons in x2c-TZVPPall and diffuse functions. The polarisability is the electronic part alone, from the dipole in small static fields. The check that follows covers only the members that are marked as within it. On 16 measured polarisabilities (of hydrides, halides, three metallocenes and OsO4), ωB97M-V is off by a mean of 0.31 Å³ (3.6%), which passes the limit of 6% that was set beforehand, as do its trends."], "members": [{"member": "RuCl", "ωB97M-V": 7.57}, {"member": "RuOCl", "note": "The methods disagree on the spin of RuOCl: the doublet is lower in ωB97M-V, by up to 0.06 eV. The relaxed RuOCl is taken as the quartet in every method.", "ωB97M-V": 8.23}]}]}